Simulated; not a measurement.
{"formula": "Ca4Bi2O", "space_group": "I4/mmm", "property": "refractive index and optical absorption", "method": {"name": "r²SCAN with spin–orbit coupling, by independent particles, with the shift that would give HSE06's gap without the coupling, and without excitons, local fields or phonons", "program": "dft", "known_error": "In our tests it missed 15 measured gaps of compounds of Tl, Pb or Bi by 0.4 eV on average, mostly too low, and eight refractive indices were 4% too high."}, "notes": ["Each transition is smeared by 0.1 eV, which limits how well an onset is placed.", "The remaining notes are on the crystal's structure and ground state.", "Without spin–orbit coupling, the gap in r²SCAN+rVV10 of a compound of Pb, Bi or Po can be far wider than the real one, as it is in PbTe and Bi₂Te₃.", "With spin–orbit coupling a gap in r²SCAN+rVV10 is usually too narrow, so it needn't be nearer the real one than the gap without."], "values": {"refractive_index_at_long_wavelengths": 2.97, "electronic_permittivity": 8.8, "refractive_index_at_589_nm": 3.48, "refractive_index_at_589_nm_by_polarisation": {"across c": 3.44, "along c": 3.57}, "birefringence_at_long_wavelengths": 0.143, "birefringence_at_589_nm": 0.135, "abbe_number": null, "onset_of_direct_absorption_at_1_per_μm_eV": 1.25, "onset_above_band_gap_eV": 0.34, "onset_of_direct_absorption_at_10_per_μm_eV": 1.96, "direct_absorption_at_589_nm_per_μm": 13, "efficiency_of_an_ideal_solar_cell_0.5_μm_thick_by_direct_absorption_percent": 20.6}, "structure": {"cell": {"a": 4.714, "c": 16.432}, "sites": [["Ca", "4c", 0, 0.5, 0], ["Ca", "4e", 0, 0, 0.1632], ["Bi", "4e", 0, 0, 0.3594], ["O", "2a", 0, 0, 0]], "relaxed_in": "r²SCAN+rVV10", "starting_structure": "a calculated one from the Open Quantum Materials Database"}, "ground_state": {"method": "r²SCAN+rVV10", "program": "dft", "energy_above_hull_meV_per_atom": 0, "magnetic_order": "none"}, "notes_on_the_results": {"notes": ["Every transition is moved up by 0.28 eV, which without the coupling would make the least direct gap 1.74 eV, as in HSE06. The coupling narrows r²SCAN's least direct gap by 0.50 eV, to 0.97 eV, which the shift makes 1.24 eV. It narrows r²SCAN's band gap by 0.52 eV, and the same change turns the 1.42 eV in HSE06 into 0.91 eV.", "Some polarisation reaches 1 per μm at 1.24 eV, and at 1.68 eV all of them do, a spread of 0.44 eV. By axis, it is first reached at 1.24 eV across c and 1.68 eV along c.", "Up to 8 eV, the mean ε₂, smoothed, has a peak of 11 at 3.2 eV.", "Light of 589 nm lies above the direct gap, so the index there is the real part of a complex one, which we haven't tested and which can change fast with the wavelength. The mean index doesn't rise from 656 nm to 486, where it is 3.42 and 3.41, so it has no Abbe number.", "Sunlight (AM1.5G) offers 52.1 mA/cm² above the band gap of 0.91 eV, of which a film 500 nm thick on a mirror, with no reflection at its front, absorbs 36.6 by direct transitions. With only the radiative loss of a perfect absorber with that gap, a film's efficiency would be 20.6%. With so indirect a gap a real film also absorbs with a phonon's help, as silicon does, and could be far more efficient.", "Without the coupling, by the same functional and shift, absorption would reach 1 per μm at 1.74 eV, which is 0.32 eV above its band gap of 1.42 eV; the spread between polarisations would be 0.42 eV; at 589 nm the absorption would be 6.7 per μm and the index 3.57; a film's efficiency would be 21.7%.", "The remaining notes are on the crystal's structure and ground state.", "The crystal's relaxation began in space group I4mm with 7 atoms in the primitive cell, and ended within 0.03 Å of the higher symmetry of space group I4/mmm."]}, "run_times": {"this_property": ["r²SCAN single point, 2 runs (7 atoms): 4 s (75 k-points) and 6 s (243 k-points) on 4 vCPUs (AMD EPYC).", "r²SCAN single point with band energies, 3 runs (7 atoms, 75 k-points): from 5 s (bands at 12 k-points) to 10 s (bands at 6 k-points) on 4 vCPUs (AMD EPYC), summing to 23 s.", "HSE06 single point with band energies (7 atoms, 147 k-points, bands at 3 k-points): 25 s on 16 vCPUs (AMD EPYC).", "r²SCAN+SOC single point with band energies (7 atoms, 75 k-points, with a search for the band edges over many further k-points): 9 s on 16 vCPUs (AMD EPYC).", "r²SCAN+SOC single point with independent-particle optics (7 atoms, 147 k-points, 9,408-point k-mesh for the optics, 108 empty bands): 9.3 min on 32 vCPUs (AMD EPYC).", "r²SCAN single point with independent-particle optics (7 atoms, 147 k-points, 9,408-point k-mesh for the optics, 54 empty bands): 2.4 min on 16 vCPUs (AMD EPYC).", "r²SCAN single point with independent-particle optics (7 atoms, 100 k-points, 54 empty bands): 2.1 min on 4 vCPUs (AMD EPYC).", "Together these used 5.9 vCPU-hours."]}}